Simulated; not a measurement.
{"layers_of": "SiH", "formula": "SiH", "series": "Only the coverage changes.", "face": "C49-TiSi₂(021)", "about": "Part of a network of reactions for the thermal atomic layer deposition of TiSi2 on itself. The slab was cut from the crystal at rev-vdW-DF2's lattice (a = 3.537, b = 13.585, c = 3.572 Å), and is 8.6 Å thick, with its lowest 56% of atoms held and Si outermost. In rev-vdW-DF2 it had the lowest surface energy, by only 0.1%, of 34 endings of 9 low-index faces that aren't polar, each in its smallest cell, at chemical potentials midway between those of the film's equilibria with its two neighbouring solids. In rev-vdW-DF2's tests of this slab with Cl, CO and an adatom, a finer k-mesh than the energies' moved an energy of adsorption by up to 0.010 eV (0.7%), a wider cell (where the site was the same) by 0.01 eV (0.8%), and more held layers by 0.04 eV (3.3%), where the percentages are of those energies' mean size. By rev-vdW-DF2's static energies this ending would take up more Si even at the film's Si-poor limit, so a lone fragment here binds to a face that would probably be partly covered. The solid TiSi2 of a cycle's reactions is the usual form, against which this one's static energy is -0.015 eV an atom in rev-vdW-DF2. The film is taken to be this form of the crystal, though it may grow in another, or be amorphous.", "method": "Plane-wave PAW DFT in our DFT code. rev-vdW-DF2 made the structures and vibrations, from starts that learned potentials proposed, and r²SCAN+rVV10, optB88-vdW and RPBE are single points on those structures. optB88-vdW is close kin to rev-vdW-DF2, so their agreement shows little. RPBE has no dispersion, so it binds large fragments too weakly, to the slab and to each other. A star marks what is adsorbed. Energies are electronic, with no zero-point energy unless they say so. PET-MAD ran with D3 dispersion. The slab is Ti30Si60, with its lowest 50 atoms held, in a cell of 1.36 nm² by 25 Å, with a dipole correction. Its k-mesh is 2×2 shifted for structures and 3×3 for energies, which are extrapolated from a Gaussian smearing of 0.2 eV. Each energy had a search for lower electronic states. rev-vdW-DF2's also tested for a magnet, and the other methods have spin only where it found one. Each layer is the lowest that was found with every copy whole and touching the slab, and with no atom of the slab over about 1.8 Å from its site. It has to repeat with the cell, so an order that doesn't fit is missed. Copies may not come within bonding distance, of about 1.25 single bonds, except by metal, Si or B atoms, or as bare P. Nothing here tests a layer against breaking up, or against a compound of the film.", "known_errors": ["Against 9 binding energies of H, O and small molecules on Ru, Rh and Ir, derived from measurements, the mean absolute error was 0.33 eV (29% of the mean size) in rev-vdW-DF2, 0.49 (43%) in r²SCAN+rVV10, 0.33 (29%) in optB88-vdW and 0.29 (25%) in RPBE. In rev-vdW-DF2, all of them were too strong. RPBE's error is mostly that of NH₃ and two alkanes, which it binds too weakly or not at all. In rev-vdW-DF2, 7 differences between them of over 0.2 eV (0.61 on average) were 25% off, and 100% had the right sign. So rev-vdW-DF2 missed our pass mark (0.2 eV and 25%, with differences under 50% off and 85% right in sign). Trends between faces are barely tested. No measured case had a halogen, a precursor or a large ligand, or was on Mo or a compound.", "Against the 7 densest layers seen in vacuum on Ru and Rh, the mean absolute error was 0.10 of a layer (17% of the mean size) in rev-vdW-DF2, 0.14 (23%) in r²SCAN+rVV10, 0.10 (17%) in optB88-vdW and 0.08 (14%) in RPBE. Ours end where one more molecule binds by under 30 kT, partly at assumed temperatures, and Cl's and Br's were 56% and 31% too dense in rev-vdW-DF2, though slow sticking may limit the measured ones. Against 2 measured falls of binding with coverage on Ru, the mean absolute error was 0.18 eV (41% of the mean size) in rev-vdW-DF2, 0.15 (34%) in r²SCAN+rVV10, 0.18 (40%) in optB88-vdW and 0.07 (16%) in RPBE. So rev-vdW-DF2 met our pass mark (20% in the layers, and 0.2 eV and 50% in the falls). No measured case was of a large ligand, or on Mo or a compound.", "For 42 random fragments and faces, a search twice as long from another seed differed by 0.010 eV a copy on average over 216 counts (4% of their mean change with coverage), and 0.24 at worst, where no atom of the slab had moved by over 0.8 Å. Where one had, it was 0.037 eV a copy on average over 69 counts (11% of their mean change with coverage), and 0.23 at worst.", "In 54 random cases with no spin in the narrower cells, VASP's r²SCAN+rVV10 gave the changes in a copy's mean energy with coverage within 0.011 eV of this program's on average (2.4% of their mean size), and 0.05 eV at worst."], "search": "At each count the learned potential PET-MAD began 64 to 128 relaxations, of ordered and random arrangements and of changes to the lowest. Another learned potential also ranked the lowest, with short anneals. DFT relaxed up to 4 of each count, and a lower one may exist.", "reaction": "SiH4(g) → SiH* + 1.5 H2(g)", "how_to_read": "A further copy's energy is the mean for those added since the row before. Structures have z from the clean slab's highest atom. Distances between copies leave out H. Only the last listed copy vibrates, with everything else still, and it needn't be a typical one.", "clean_face_in_rev-vdW-DF2": {"sides_Å": [[11.71, 0.0], [-1.65, 11.59]], "repeats_of_its_smallest_cell": 5, "work_function_eV": 4.95, "highest_atoms_Å": "Si 8.72 1.95 -2.32; Si 6.04 4.27 -2.32; Si 9.74 11.22 -2.32; Si 0.70 8.90 -2.32; Si 3.37 6.58 -2.32; Si 4.95 11.10 -1.83; Si 3.93 1.83 -1.83; Si 7.62 8.78 -1.83; Si 10.29 6.46 -1.83; Si 1.26 4.14 -1.83; Ti 3.24 9.13 -1.30; Ti 0.57 11.44 -1.30; Ti 5.91 6.81 -1.30; Ti 8.58 4.49 -1.31; Ti 11.25 2.17 -1.31; Ti 6.46 2.05 -1.03; Ti 3.79 4.37 -1.03; Ti 7.48 11.32 -1.03; Ti 10.16 9.00 -1.03; Ti 1.12 6.68 -1.03; Si 4.80 0.13 -0.28; Si 2.12 2.45 -0.28; Si 5.81 9.41 -0.28; Si 8.49 7.08 -0.28; Si -0.55 4.76 -0.28; Si 0.87 9.10 0.00; Si 9.91 11.42 0.00; Si 3.55 6.78 0.00; Si 6.22 4.46 0.00; Si 8.89 2.14 0.00"}, "layers": [{"copies": 1, "per_nm²": 0.7, "each_further_copy_eV": {"rev-vdW-DF2": -0.66, "r²SCAN+rVV10": -0.69, "optB88-vdW": -0.49, "RPBE": -0.37, "range": "0.32 eV, 58% of their mean size (0.20 eV without RPBE)", "signs": "agree"}, "in_rev-vdW-DF2": {"copies_by_their_bonds": {"Si to 4 Si and 2 Ti": 1}, "bonds_to_the_slab_Å": {"Si–Si": "2.56 to 2.87", "Si–Ti": "2.67"}, "mean_bader_charge_e": -0.18, "work_function_eV": 4.81, "largest_move_of_a_slab_atom_Å": 0.2, "the_last_copy's_wavenumbers_cm-1": "151 215 258 539 548 2085", "structure_Å": "Si 1.88 4.87 0.69; H 1.92 4.91 2.19"}}, {"copies": 3, "per_nm²": 2.2, "each_further_copy_eV": {"rev-vdW-DF2": -0.65, "r²SCAN+rVV10": -0.7, "optB88-vdW": -0.51, "RPBE": -0.35, "range": "0.35 eV, 63% of their mean size (0.19 eV without RPBE)", "signs": "agree"}, "mean_of_all_copies_eV": {"rev-vdW-DF2": -0.65, "r²SCAN+rVV10": -0.7, "optB88-vdW": -0.5, "RPBE": -0.35}, "in_rev-vdW-DF2": {"copies_by_their_bonds": {"Si to 4 Si and 2 Ti": 2, "Si to 2 Si and 2 Ti": 1}, "bonds_to_the_slab_Å": {"Si–Si": "2.24 to 2.88", "Si–Ti": "2.65 to 2.96"}, "to_the_nearest_other_copy_Å": "5.45 to 5.75", "mean_bader_charge_e": -0.19, "work_function_eV": 4.63, "largest_move_of_a_slab_atom_Å": 0.25, "the_last_copy_is_bonded": "Si to 4 Si and 2 Ti", "the_last_copy's_wavenumbers_cm-1": "164 215 262 540 548 2090", "structure_Å": "Si 4.60 2.56 0.68; H 4.61 2.59 2.18; Si 9.92 3.69 0.97; H 10.09 3.75 2.46; Si 8.25 9.54 0.69; H 8.27 9.57 2.19"}}, {"copies": 5, "per_nm²": 3.7, "each_further_copy_eV": {"rev-vdW-DF2": -0.42, "r²SCAN+rVV10": -0.39, "optB88-vdW": -0.28, "RPBE": -0.07, "range": "0.35 eV, 121% of their mean size (0.14 eV without RPBE)", "signs": "agree"}, "mean_of_all_copies_eV": {"rev-vdW-DF2": -0.56, "r²SCAN+rVV10": -0.57, "optB88-vdW": -0.41, "RPBE": -0.24}, "in_rev-vdW-DF2": {"copies_by_their_bonds": {"Si to 2 Si and 2 Ti": 2, "Si to 3 Si and 2 Ti": 2, "Si to 4 Si and 2 Ti": 1}, "bonds_to_the_slab_Å": {"Si–Si": "2.28 to 2.88", "Si–Ti": "2.61 to 3.06"}, "to_the_nearest_other_copy_Å": "3.60 to 5.89", "mean_bader_charge_e": -0.19, "work_function_eV": 4.48, "largest_move_of_a_slab_atom_Å": 0.24, "the_last_copy_is_bonded": "Si to 3 Si and 2 Ti", "the_last_copy's_wavenumbers_cm-1": "190 217 275 492 526 2096", "structure_Å": "Si 8.24 9.50 0.68; H 8.28 9.54 2.18; Si 9.81 3.79 0.97; H 10.12 3.79 2.43; Si 2.37 10.24 0.97; H 2.33 10.55 2.43; Si 2.04 5.10 0.70; H 1.98 4.98 2.20; Si 4.76 2.74 0.70; H 4.66 2.66 2.20"}}, {"copies": 8, "per_nm²": 5.9, "each_further_copy_eV": {"rev-vdW-DF2": -0.42, "r²SCAN+rVV10": -0.33, "optB88-vdW": -0.28, "RPBE": -0.04, "range": "0.38 eV, 142% of their mean size (0.14 eV without RPBE)", "signs": "agree"}, "mean_of_all_copies_eV": {"rev-vdW-DF2": -0.51, "r²SCAN+rVV10": -0.48, "optB88-vdW": -0.37, "RPBE": -0.16}, "in_rev-vdW-DF2": {"copies_by_their_bonds": {"Si to 1 Si and 2 Ti": 2, "Si to 2 Si and 2 Ti": 2, "Si to 1 Si and 1 Ti": 1, "Si to 2 Si and 1 Ti": 1, "Si to 3 Si and 2 Ti": 1, "Si to 3 Si and 1 Ti": 1}, "bonds_to_the_slab_Å": {"Si–Si": "2.29 to 2.86", "Si–Ti": "2.51 to 2.96"}, "to_the_nearest_other_copy_Å": "2.39 to 3.21", "contacts_of_bonding_length_between_copies": {"Si–Si": 3}, "mean_bader_charge_e": -0.16, "work_function_eV": 4.5, "largest_move_of_a_slab_atom_Å": 0.68, "the_last_copy_is_bonded": "Si to 2 Si and 2 Ti", "the_last_copy's_wavenumbers_cm-1": "173 277 352 473 596 2109", "structure_Å": "Si 11.93 5.70 1.36; H 11.71 5.25 2.78; Si 6.58 7.44 1.00; H 6.51 7.17 2.47; Si -0.56 7.93 1.07; H -0.46 8.48 2.48; Si 7.52 0.67 0.78; H 7.50 0.47 2.27; Si 8.52 9.65 0.79; H 8.60 9.79 2.28; Si 2.61 5.29 0.99; H 3.05 5.19 2.43; Si 5.50 -1.83 0.98; H 5.13 -1.84 2.43; Si 7.65 3.27 1.00; H 7.55 3.43 2.48"}}, {"copies": 10, "per_nm²": 7.4, "each_further_copy_eV": {"rev-vdW-DF2": -0.46, "r²SCAN+rVV10": -0.44, "optB88-vdW": -0.25, "RPBE": -0.12, "range": "0.34 eV, 107% of their mean size (0.21 eV without RPBE)", "signs": "agree"}, "mean_of_all_copies_eV": {"rev-vdW-DF2": -0.5, "r²SCAN+rVV10": -0.48, "optB88-vdW": -0.34, "RPBE": -0.15}, "in_rev-vdW-DF2": {"copies_by_their_bonds": {"Si to 3 Si and 2 Ti": 3, "Si to 1 Si and 2 Ti": 2, "Si to 2 Si and 1 Ti": 2, "Si to 1 Si and 1 Ti": 1, "Si to 3 Si and 1 Ti": 1, "Si to 2 Si and 2 Ti": 1}, "bonds_to_the_slab_Å": {"Si–Si": "2.29 to 2.87", "Si–Ti": "2.55 to 2.99"}, "to_the_nearest_other_copy_Å": "2.40 to 2.89", "contacts_of_bonding_length_between_copies": {"Si–Si": 7}, "mean_bader_charge_e": -0.17, "work_function_eV": 4.47, "largest_move_of_a_slab_atom_Å": 0.41, "the_last_copy_is_bonded": "Si to 2 Si and 2 Ti", "the_last_copy's_wavenumbers_cm-1": "152 288 342 484 574 2122", "structure_Å": "Si 11.94 5.73 1.37; H 11.68 5.28 2.77; Si 6.61 7.52 1.01; H 6.41 7.25 2.47; Si -0.55 7.98 1.09; H -0.48 8.51 2.50; Si 4.58 2.75 0.75; H 4.69 2.94 2.24; Si 7.40 0.31 0.78; H 7.60 0.49 2.27; Si 8.50 9.70 0.77; H 8.54 9.81 2.27; Si 2.61 5.29 1.04; H 3.05 5.33 2.48; Si 5.58 -1.71 1.03; H 5.36 -1.94 2.49; Si 1.19 12.23 1.02; H 0.92 12.04 2.48; Si 7.38 3.20 1.08; H 7.44 3.23 2.57"}}, {"copies": 13, "per_nm²": 9.6, "each_further_copy_eV": {"rev-vdW-DF2": -0.19, "r²SCAN+rVV10": -0.17, "optB88-vdW": -0.09, "RPBE": 0.2, "range": "0.39 eV, 240% of their mean size (0.10 eV without RPBE)", "signs": "differ, but only by RPBE's"}, "mean_of_all_copies_eV": {"rev-vdW-DF2": -0.43, "r²SCAN+rVV10": -0.41, "optB88-vdW": -0.28, "RPBE": -0.07}, "in_rev-vdW-DF2": {"copies_by_their_bonds": {"Si to 1 Si and 2 Ti": 3, "Si to 1 Si and 1 Ti": 3, "Si to 2 Si and 1 Ti": 2, "Si to 3 Si and 1 Ti": 2, "Si to 4 Si and 1 Ti": 1, "Si to 3 Si and 2 Ti": 1, "Si to 1 Ti": 1}, "bonds_to_the_slab_Å": {"Si–Si": "2.29 to 2.88", "Si–Ti": "2.49 to 3.02"}, "to_the_nearest_other_copy_Å": "2.34 to 3.25", "contacts_of_bonding_length_between_copies": {"Si–Si": 10}, "mean_bader_charge_e": -0.14, "work_function_eV": 4.39, "largest_move_of_a_slab_atom_Å": 0.47, "the_last_copy_is_bonded": "Si to 2 Si and 1 Ti", "the_last_copy's_wavenumbers_cm-1": "251 264 287 512 573 2008", "structure_Å": "Si -0.18 7.91 1.22; H 0.22 8.38 2.60; Si 2.92 0.64 1.03; H 2.62 0.15 2.42; Si 0.13 2.30 1.03; H -0.33 2.54 2.43; Si 8.44 10.34 1.09; H 8.52 10.84 2.51; Si 3.93 9.88 1.00; H 3.56 9.71 2.44; Si 9.11 8.08 1.39; H 9.00 7.62 2.81; Si 4.04 2.89 1.30; H 3.23 3.15 2.57; Si 0.35 5.54 1.41; H -0.11 5.35 2.82; Si 2.70 5.33 1.18; H 3.16 5.67 2.58; Si 7.29 0.23 0.85; H 7.86 0.12 2.24; Si 6.25 2.34 1.87; H 6.32 1.67 3.22; Si 6.00 7.43 1.01; H 6.28 6.98 2.42; Si 7.99 3.84 1.35; H 8.64 4.68 2.43"}}, {"copies": 15, "per_nm²": 11.1, "mean_of_all_copies_eV": {"rev-vdW-DF2": -0.35, "r²SCAN+rVV10": -0.31, "optB88-vdW": -0.23, "RPBE": 0.01}, "in_rev-vdW-DF2": {"copies_by_their_bonds": {"Si to 2 Si and 1 Ti": 3, "Si to 2 Si and 2 Ti": 3, "Si to 1 Si": 3, "Si to 1 Si and 2 Ti": 2, "no bond to the slab": 1, "Si to 1 Ti": 1, "Si to 3 Si and 2 Ti": 1, "Si to 4 Si and 1 Ti": 1}, "bonds_to_the_slab_Å": {"Si–Si": "2.33 to 2.92", "Si–Ti": "2.51 to 3.07"}, "to_the_nearest_other_copy_Å": "2.31 to 2.82", "contacts_of_bonding_length_between_copies": {"Si–Si": 13}, "mean_bader_charge_e": -0.1, "work_function_eV": 4.58, "largest_move_of_a_slab_atom_Å": 1.51, "the_last_copy_is_bonded": "Si to 2 Si and 1 Ti", "the_last_copy's_wavenumbers_cm-1": "194 241 358 580 651 1965", "structure_Å": "Si 10.83 4.65 2.67; H 10.49 5.05 4.09; Si 6.66 7.71 1.03; H 6.39 7.47 2.48; Si -0.61 7.86 0.98; H -0.86 8.23 2.41; Si 4.95 3.04 0.75; H 4.84 2.94 2.24; Si 11.23 2.31 2.62; H 10.94 1.68 3.96; Si 0.80 6.03 1.83; H 1.37 6.89 2.96; Si 7.80 0.70 0.77; H 7.53 0.42 2.22; Si 8.42 9.60 0.79; H 8.61 9.93 2.25; Si 2.86 5.15 1.11; H 3.64 5.46 2.38; Si 4.52 -0.21 1.97; H 5.14 0.63 3.06; Si 1.76 2.06 2.00; H 2.66 2.77 2.98; Si 3.80 9.40 1.23; H 3.98 8.32 2.27; Si 0.56 11.37 1.59; H -0.25 10.51 2.53; Si 7.77 3.16 0.86; H 7.51 3.25 2.34; Si 9.04 5.29 1.29; H 7.89 5.66 2.22"}}, {"copies": 16, "per_nm²": 11.8, "mean_of_all_copies_eV": {"rev-vdW-DF2": -0.33, "r²SCAN+rVV10": -0.31, "optB88-vdW": -0.2, "RPBE": 0.05}, "in_rev-vdW-DF2": {"copies_by_their_bonds": {"Si to 1 Si and 1 Ti": 4, "Si to 2 Si and 1 Ti": 3, "Si to 1 Si and 2 Ti": 3, "Si to 1 Si": 2, "no bond to the slab": 1, "Si to 2 Si and 2 Ti": 1, "Si to 4 Si and 1 Ti": 1, "Si to 3 Si and 2 Ti": 1}, "bonds_to_the_slab_Å": {"Si–Si": "2.30 to 2.90", "Si–Ti": "2.54 to 3.14"}, "to_the_nearest_other_copy_Å": "2.33 to 2.63", "contacts_of_bonding_length_between_copies": {"Si–Si": 17}, "mean_bader_charge_e": -0.09, "work_function_eV": 4.34, "largest_move_of_a_slab_atom_Å": 0.39, "the_last_copy_is_bonded": "Si to 3 Si and 2 Ti", "the_last_copy's_wavenumbers_cm-1": "188 220 297 489 612 2085", "structure_Å": "Si 0.48 11.61 1.58; H -0.20 10.63 2.50; Si 3.31 9.12 1.55; H 2.46 8.24 2.44; Si 5.51 9.04 2.43; H 5.67 8.89 3.92; Si 1.51 2.27 1.97; H 2.21 3.00 3.09; Si 7.41 3.23 1.04; H 7.41 3.11 2.54; Si -0.20 7.89 1.20; H 0.07 8.35 2.61; Si 2.82 5.17 1.08; H 3.39 5.31 2.47; Si 8.74 10.38 1.44; H 9.22 10.74 2.82; Si 10.92 2.38 1.51; H 10.23 1.37 2.40; Si 6.41 7.28 1.18; H 6.70 6.15 2.17; Si 9.62 4.38 1.37; H 9.39 5.37 2.48; Si 0.53 5.61 1.38; H 0.17 5.40 2.82; Si 9.03 8.07 1.44; H 9.13 7.53 2.83; Si 8.09 -0.71 1.34; H 7.50 0.51 2.00; Si 2.79 11.40 1.95; H 3.51 12.16 3.03; Si 4.83 2.88 0.67; H 4.67 2.84 2.16"}}, {"copies": 17, "per_nm²": 12.5, "each_further_copy_eV": {"rev-vdW-DF2": 0.44, "r²SCAN+rVV10": 0.52, "optB88-vdW": 0.5, "RPBE": 0.79, "range": "0.35 eV, 62% of their mean size (0.08 eV without RPBE)", "signs": "agree"}, "mean_of_all_copies_eV": {"rev-vdW-DF2": -0.28, "r²SCAN+rVV10": -0.26, "optB88-vdW": -0.16, "RPBE": 0.09}, "in_rev-vdW-DF2": {"copies_by_their_bonds": {"Si to 2 Si and 1 Ti": 5, "no bond to the slab": 2, "Si to 1 Si and 2 Ti": 2, "Si to 1 Si and 1 Ti": 2, "Si to 2 Si and 2 Ti": 2, "Si to 1 Si": 2, "Si to 4 Si and 2 Ti": 1, "Si to 1 Ti": 1}, "bonds_to_the_slab_Å": {"Si–Si": "2.29 to 2.91", "Si–Ti": "2.52 to 3.10"}, "to_the_nearest_other_copy_Å": "2.31 to 2.62", "contacts_of_bonding_length_between_copies": {"Si–Si": 18}, "mean_bader_charge_e": -0.08, "work_function_eV": 4.43, "largest_move_of_a_slab_atom_Å": 0.37, "the_last_copy_is_bonded": "Si to 2 Si and 1 Ti", "the_last_copy's_wavenumbers_cm-1": "210 230 347 576 724 1845", "structure_Å": "Si 10.67 4.39 2.53; H 10.42 4.32 4.01; Si 5.82 6.95 1.29; H 5.49 5.85 2.28; Si -0.11 7.87 1.41; H 0.14 8.59 2.71; Si 4.87 2.81 0.63; H 4.69 2.80 2.12; Si 11.05 2.29 1.54; H 10.36 1.26 2.40; Si 0.77 5.76 2.01; H 1.42 6.24 3.30; Si 8.19 -0.91 1.38; H 7.57 0.31 2.00; Si 8.86 10.30 1.27; H 9.35 10.52 2.68; Si 2.77 4.99 1.05; H 3.50 4.90 2.36; Si 5.58 8.90 2.51; H 5.64 8.78 4.01; Si 4.53 -0.22 1.94; H 5.24 0.58 3.00; Si 1.65 2.14 1.99; H 2.28 2.84 3.16; Si 3.40 9.11 1.58; H 2.52 8.27 2.47; Si 0.59 11.52 1.54; H -0.16 10.62 2.49; Si 7.43 3.21 1.04; H 7.45 3.07 2.53; Si 9.28 7.88 1.42; H 8.68 7.90 2.79; Si 8.95 5.30 1.27; H 7.74 5.70 2.13"}}], "denser_layers": "With 18 copies PET-MAD's relaxations left no such layer: a copy broke up (41 starts); a copy rose out of contact with the slab (19 starts); one of the slab's atoms left its site (4 starts). DFT didn't try that count. So the last row is where the search ended, and a real layer may saturate before or after it.", "whether_the_methods_agree_on_further_copies": {"margin_eV": 0.05, "on_each_member's_sign": {"agree": 5, "disagree": 1, "too_close_to_tell": 1}, "on_each_pair's_order": {"agree": 17, "disagree": 0, "too_close_to_tell": 4}}, "doubts": ["Some of these results are doubtful; see the notes after them."], "notes_on_the_results": {"doubts": ["With 15 in the cell, atoms of the slab move by up to 1.5 Å, which the listed structures don't show. So those energies include a lifting of atoms or a rebuilding of the face, which wasn't searched for itself. They can lie several eV a cell above the lowest, so no further copy's energy is listed between such a row and the next."]}, "run_times": ["a search for a fragment's layers with the learned potential PET-MAD (130 atoms): 3,459 s on 16 vCPUs (AMD EPYC).", "anneals by molecular dynamics, and relaxations with a learned potential, and not DFT, 9 runs (92 to 124 atoms): 92 to 214 s each on one shared H100.", "relaxations with a learned potential, and not DFT, 9 runs (92 to 124 atoms): 1 to 3 s each on one shared H100.", "rev-vdW-DF2 relaxation of a slab in our DFT code, 37 runs (90 to 124 atoms): 49 to 570 s each on 16 vCPUs (AMD EPYC, Intel Xeon).", "rev-vdW-DF2 single point on a slab in our DFT code, with a search for lower electronic states, 11 runs (90 to 124 atoms): 31 to 1,160 s each on 16 vCPUs (AMD EPYC, Intel Xeon).", "r²SCAN+rVV10 single point on a slab in our DFT code, with a search for lower electronic states, 10 runs (90 to 124 atoms): 119 to 538 s each on 16 vCPUs (AMD EPYC, Intel Xeon).", "optB88-vdW single point on a slab in our DFT code, with a search for lower electronic states, 10 runs (90 to 124 atoms): 33 to 238 s each on 16 vCPUs (AMD EPYC, Intel Xeon).", "RPBE single point on a slab in our DFT code, with a search for lower electronic states, 10 runs (90 to 124 atoms): 28 to 153 s each on 16 vCPUs (AMD EPYC, Intel Xeon).", "rev-vdW-DF2 force constants of an adsorbate by finite differences in our DFT code, 9 runs (92 to 124 atoms): 127 to 508 s each on 16 vCPUs (AMD EPYC, Intel Xeon)."]}